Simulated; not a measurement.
{"formula": "SrAs2O4", "space_group": "C2", "property": "surface energy and band edges", "of": {"face": "(1 0 0)", "termination": "2 As, with 2 O at 0.22 Å beneath it as cut"}, "method": {"name": "r²SCAN+rVV10 on a slab, with HSE06 for the band edges that are marked so", "program": "dft", "known_error": "In our tests on ten faces, ionisation energies were on average 0.4 eV off in HSE06 and 0.8 in r²SCAN, and up to 1.1 and 1.7 too low (MgO), and seven faces' affinities 0.3 and 0.4 eV off on average, and up to 0.9 and 1.2; the surface energy is untested."}, "notes": ["Layers, chains or molecules can stay where the learned potential left them, with forces under the limit, so the outer atoms' moves are unsure.", "The cut breaks no bond between nearest neighbours.", "The slab is bare and stoichiometric. A learned potential (PET-OMat) chose its cut and starting positions, from which r²SCAN+rVV10 relaxed it, with its middle held. A reconstruction may have been missed.", "The remaining notes are on the crystal's structure and ground state.", "The gap in r²SCAN+rVV10 is typically 20 to 30% too narrow, by our tests."], "caution": "The crystal's structure or ground state is in some doubt; see the notes after the results.", "structure": {"cell": {"a": 17.57, "b": 4.435, "c": 6.315, "beta": 93.12}, "sites": [["Sr", "4c", 0.2462, 0, 0.2501], ["As", "4c", 0.0954, 0.4641, 0.4253], ["As", "4c", 0.0915, 0.9651, 0.7835], ["O", "4c", 0.1049, 0.5706, 0.7074], ["O", "4c", 0.1067, 0.0702, 0.5047], ["O", "4c", 0.1821, 0.0103, 0.8969], ["O", "4c", 0.1896, 0.5083, 0.3677]], "relaxed_in": "r²SCAN+rVV10", "starting_structure": "a guess, made by putting other elements into another crystal's structure, and relaxing or resizing it with learned potentials", "slab": {"atoms": 42, "thickness_A": 26.3, "surface_cell": {"a": 4.43, "b": 6.32, "gamma": 90.0}}}, "values": {"surface_energy_J_per_m2": 0.11, "cleavage_energy_meV_per_A2": 13.4, "ionisation_energy_eV": 6.13, "electron_affinity_eV": 1.97, "ionisation_energy_hse06_eV": 6.62, "electron_affinity_hse06_eV": 1.52, "gap_at_face_eV": 4.15, "tensile_surface_stress_averaged_over_directions_N_per_m": 0.0, "outer_atoms_move_out_from_slab_middle_A": {"As": 0.01}}, "ground_state": {"method": "r²SCAN+rVV10", "program": "dft", "energy_above_hull_meV_per_atom": 13, "magnetic_order": "none"}, "notes_on_the_results": {"notes": ["The remaining notes are on the crystal's structure and ground state.", "Learned potentials relaxed some other structures of this formula and put them higher, and DFT didn't calculate them, so one may still be lower."]}, "run_times": {"this_property": ["The learned potential PET-OMat, first guess at the structure, which DFT may not use (14 atoms): 13 s on 4 vCPUs (AMD EPYC).", "The learned potential PET-OMat, screening and relaxations of candidate slabs, 3 runs (at most 128 atoms): from 94 s (1 face) to 7.0 min (14 faces) on 16 vCPUs (AMD EPYC), summing to 11 min.", "r²SCAN+rVV10 relaxation in a fixed cell, 6 runs (cell with vacuum): from 15 s (28 atoms, 12 k-points, 6 steps) to 2.0 min (70 atoms, 8 k-points, 7 steps) on 16 vCPUs (AMD EPYC), summing to 5.3 min.", "r²SCAN+rVV10 single point, 7 runs (cell with vacuum): from 13 s (28 atoms, 20 k-points) to 57 s (70 atoms, 10 k-points) on 16 vCPUs (AMD EPYC), summing to 3.8 min.", "r²SCAN+rVV10 single point, 5 runs: from 17 s (28 atoms, 6 k-points, cell with vacuum) to 46 s (42 atoms, 3 k-points, cell with vacuum) on 4 vCPUs (AMD EPYC), summing to 2.1 min.", "r²SCAN+rVV10 single point with band energies, 3 runs (cell with vacuum): from 54 s (42 atoms, 20 k-points, bands at 26 k-points) to 2.5 min (70 atoms, 10 k-points, bands at 26 k-points) on 16 vCPUs (AMD EPYC), summing to 5.5 min.", "r²SCAN+rVV10 single point with band energies, 2 runs (14 atoms, bands at 1 k-point): 9 s (25 k-points) and 12 s (36 k-points) on 4 vCPUs (AMD EPYC).", "HSE06 single point with band energies (14 atoms, 25 k-points, bands at 3 k-points): 29 s on 16 vCPUs (AMD EPYC).", "HSE06 single point, 3 runs (cell with vacuum): from 39 s (28 atoms, 6 k-points) to 1.9 min (56 atoms, 3 k-points) on 16 vCPUs (AMD EPYC), summing to 3.6 min.", "Together these used 8.1 vCPU-hours.", "These runs were for 3 cuts of its faces together."]}}